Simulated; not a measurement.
{"formula": "KCaP3O9", "space_group": "P-6c2", "property": "Raman spectrum", "method": {"name": "harmonic modes at Γ, from force constants, Born charges and Raman tensors by perturbation theory in r²SCAN, with Placzek's formula for a powder's areas at 532 nm and 300 K, off resonance", "program": "The DFT code, with our own scripts for the modes, their symmetries and their areas", "known_error": "In our tests on 40 insulators, half of 110 measured Raman lines were met within 1.4%, and nine in ten within 7%; the line of largest area was the one that is measured strongest in 8 of 10 crystals (whose spectra we took from memory), and no efficiency was set against a measured one."}, "notes": ["Strongest means of largest area. Widths aren't calculated, and a narrow line may stand taller.", "Only a few kinds of bond are examined in naming a mode's motion, so it may also stretch others.", "Polar modes are given at their transverse frequencies, with only the Raman area that is scattered within about 15 cm⁻¹ of those. Their longitudinal and oblique waves scatter at other frequencies, and are left out of the lines, the total and the shares.", "Stability away from Γ wasn't calculated.", "The remaining notes are on the crystal's structure and ground state.", "The gap in r²SCAN is typically 20 to 30% too narrow, by our tests."], "values": {"lines_allowed_by_symmetry": 34, "strongest_line_cm-1": 1172, "strongest_line_percent_of_area": 28, "strongest_line_efficiency_1e-9_per_cm_per_sr": 38, "total_efficiency_1e-9_per_cm_per_sr": 140, "lines": [{"frequency_cm-1": 67, "symmetry": "E″", "area_percent_of_strongest": 3, "kinetic_energy_and_motion": "O 84%; bends P₃O₉ groups"}, {"frequency_cm-1": 88, "symmetry": "E″", "area_percent_of_strongest": 2, "kinetic_energy_and_motion": "O 80%; turns P₃O₉ groups"}, {"frequency_cm-1": 101, "symmetry": "E″", "area_percent_of_strongest": 3, "kinetic_energy_and_motion": "O 60%, K 27%"}, {"frequency_cm-1": 104, "symmetry": "E′", "area_percent_of_strongest": 3, "kinetic_energy_and_motion": "O 60%, P 39%; shifts P₃O₉ groups"}, {"frequency_cm-1": 123, "symmetry": "E″", "area_percent_of_strongest": 1, "kinetic_energy_and_motion": "O 60%, K 27%"}, {"frequency_cm-1": 130, "symmetry": "E′", "area_percent_of_strongest": "<1", "kinetic_energy_and_motion": "K 87%"}, {"frequency_cm-1": 140, "symmetry": "E″", "area_percent_of_strongest": 1, "kinetic_energy_and_motion": "O 58%, K 30%"}, {"frequency_cm-1": 173, "symmetry": "A1′", "area_percent_of_strongest": 9, "kinetic_energy_and_motion": "O 61%, P 39%; turns P₃O₉ groups"}, {"frequency_cm-1": 217, "symmetry": "E″", "area_percent_of_strongest": "<1", "kinetic_energy_and_motion": "Ca 69%, O 25%"}, {"frequency_cm-1": 229, "symmetry": "E′", "area_percent_of_strongest": 2, "kinetic_energy_and_motion": "Ca 74%, O 18%"}, {"frequency_cm-1": 303, "symmetry": "E′", "area_percent_of_strongest": 6, "kinetic_energy_and_motion": "O 76%, P 22%; bends P₃O₉ groups"}, {"frequency_cm-1": 307, "symmetry": "E′", "area_percent_of_strongest": 10, "kinetic_energy_and_motion": "O 76%, P 21%; bends P₃O₉ groups"}, {"frequency_cm-1": 347, "symmetry": "A1′", "area_percent_of_strongest": 21, "kinetic_energy_and_motion": "O 88%; bends P₃O₉ groups"}, {"frequency_cm-1": 360, "symmetry": "E″", "area_percent_of_strongest": 38, "kinetic_energy_and_motion": "O 91%; bends P₃O₉ groups"}, {"frequency_cm-1": 365, "symmetry": "E″", "area_percent_of_strongest": 2, "kinetic_energy_and_motion": "O 85%; bends P₃O₉ groups"}, {"frequency_cm-1": 365, "symmetry": "E′", "area_percent_of_strongest": 16, "kinetic_energy_and_motion": "O 99%; bends P₃O₉ groups"}, {"frequency_cm-1": 371, "symmetry": "E′", "area_percent_of_strongest": 3, "kinetic_energy_and_motion": "O 94%; bends P₃O₉ groups"}, {"frequency_cm-1": 474, "symmetry": "E″", "area_percent_of_strongest": 7, "kinetic_energy_and_motion": "O 74%, P 25%; bends P₃O₉ groups"}, {"frequency_cm-1": 480, "symmetry": "E″", "area_percent_of_strongest": "<1", "kinetic_energy_and_motion": "O 71%, P 25%; bends P₃O₉ groups"}, {"frequency_cm-1": 489, "symmetry": "E′", "area_percent_of_strongest": "<1", "kinetic_energy_and_motion": "O 64%, P 36%; bends P₃O₉ groups"}, {"frequency_cm-1": 492, "symmetry": "A1′", "area_percent_of_strongest": "<1", "kinetic_energy_and_motion": "O 52%, P 48%; bends P₃O₉ groups"}, {"frequency_cm-1": 494, "symmetry": "E′", "area_percent_of_strongest": "<1", "kinetic_energy_and_motion": "O 63%, P 35%; bends P₃O₉ groups"}, {"frequency_cm-1": 602, "symmetry": "A1′", "area_percent_of_strongest": 48, "kinetic_energy_and_motion": "O 100%"}, {"frequency_cm-1": 640, "symmetry": "A1′", "area_percent_of_strongest": 45, "kinetic_energy_and_motion": "P 58%, O 42%; bends P₃O₉ groups"}, {"frequency_cm-1": 755, "symmetry": "E′", "area_percent_of_strongest": "<1", "kinetic_energy_and_motion": "P 63%, O 37%; stretches P–O"}, {"frequency_cm-1": 757, "symmetry": "E′", "area_percent_of_strongest": "<1", "kinetic_energy_and_motion": "P 62%, O 37%; stretches P–O"}, {"frequency_cm-1": 920, "symmetry": "A1′", "area_percent_of_strongest": "<1", "kinetic_energy_and_motion": "O 89%; stretches P–O antisymmetrically"}, {"frequency_cm-1": 1030, "symmetry": "E′", "area_percent_of_strongest": "<1", "kinetic_energy_and_motion": "O 81%, P 19%; stretches P–O"}, {"frequency_cm-1": 1033, "symmetry": "E′", "area_percent_of_strongest": "<1", "kinetic_energy_and_motion": "O 81%, P 19%; stretches P–O"}, {"frequency_cm-1": 1102, "symmetry": "E′", "area_percent_of_strongest": 1, "kinetic_energy_and_motion": "O 81%, P 19%; stretches P–O symmetrically"}, {"frequency_cm-1": 1105, "symmetry": "E′", "area_percent_of_strongest": "<1", "kinetic_energy_and_motion": "O 79%, P 21%; stretches P–O symmetrically"}, {"frequency_cm-1": 1172, "symmetry": "A1′", "area_percent_of_strongest": 100, "kinetic_energy_and_motion": "O 69%, P 31%; stretches P–O symmetrically"}, {"frequency_cm-1": 1237, "symmetry": "E″", "area_percent_of_strongest": 24, "kinetic_energy_and_motion": "O 56%, P 44%; stretches P–O antisymmetrically"}, {"frequency_cm-1": 1243, "symmetry": "E″", "area_percent_of_strongest": 3, "kinetic_energy_and_motion": "O 55%, P 45%; stretches P–O antisymmetrically"}], "optical_modes_by_where_symmetry_allows_them": {"Raman": "7A1′ + 12E″", "infrared": "6A2″", "Raman and infrared": "15E′", "neither Raman nor infrared": "5A1″ + 9A2′"}, "mean_electronic_permittivity": 2.3}, "structure": {"cell": {"a": 6.813, "c": 10.429}, "sites": [["K", "2a", 0, 0, 0], ["Ca", "2c", "1/3", "2/3", 0], ["P", "6k", 0.4352, 0.0641, 0.25], ["O", "6k", 0.4402, 0.3016, 0.25], ["O", "12l", 0.0541, 0.3845, 0.1275]], "relaxed_in": "r²SCAN", "starting_structure": "a measured one from the Crystallography Open Database"}, "ground_state": {"method": "r²SCAN", "program": "dft", "energy_above_hull_meV_per_atom": 1, "magnetic_order": "none"}, "notes_on_the_results": {"notes": ["In the vibration at 1172 cm⁻¹, with the largest move of an atom taken as 0.1 Å, the first-order changes of length include −0.05 to +0.13 Å for P–O (1.49 to 1.60 Å long, and changing most at 1.49), −0.08 Å for Ca–O (2.33 Å long) and −0.05 Å for K–O (2.79 Å long).", "For the three strongest lines, the sites with at least 15% of the kinetic energy are: O2 (69%) and P (31%) in the A1′ line at 1172 cm⁻¹; O1 (99%) in the A1′ line at 602 cm⁻¹; P (58%) and O2 (41%) in the A1′ line at 640 cm⁻¹. An element's sites are numbered in the structure's order."]}, "run_times": {"this_property": ["r²SCAN DFPT Γ-point phonons, permittivity and Born charges with their ground state (28 atoms, 48 k-points, further k-points of its own for the field's response): 70 s on 16 vCPUs (AMD EPYC).", "r²SCAN DFPT Raman tensors and χ⁽²⁾ with their ground state (28 atoms, 18 k-points, further k-points of its own for the field's response): 35 s on 16 vCPUs (AMD EPYC).", "Together these used 28 vCPU-minutes."]}}